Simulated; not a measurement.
{"formula": "AgCrTiS4", "space_group": "P2/m", "property": "relaxed structure and formation energy", "method": {"name": "r²SCAN", "program": "dft", "known_error": "On compounds other than oxides and halides in our tests, it missed measured formation enthalpies by 0.06 eV per atom and volumes by 1.6% on average. Its competing phases and elements may have used any of our builds. Put on one zero, their energies agreed within 0.13 meV per atom in nine of ten, but about one magnetic run in fifty ended in another state."}, "notes": ["A learned potential took the relaxation's first steps, and DFT finished it. No distortion of lower symmetry was looked for, except any that an order of spins or orbitals brings, so the crystal may be unstable against one.", "The hull is built from a list of measured and predicted phases of these elements, in the same method. Most of those were relaxed by a learned potential and then loosely by DFT, which in a few left the potential's cell as it was.", "In our tests the cohesive energies of 22 transition metals missed by 0.4 eV per atom on average, and a compound carries its elements' errors in proportion.", "A label such as S1 counts that element's sites, in the structure's order.", "The formation energy is relative to fcc Ag, antiferromagnetic bcc Cr, ω-Ti (lower in r²SCAN than its usual form) and orthorhombic S₈.", "Its gap is called direct or indirect in the zone of the magnetic cell, which is twice as large as the crystal's primitive cell and folds its bands.", "r²SCAN can choose the wrong magnetic order, or give one to a crystal that really has none."], "caution": "Some of these results are doubtful; see the notes after them.", "structure": {"cell": {"a": 5.958, "b": 3.479, "c": 6.441, "beta": 91.89}, "sites": [["Ag", "1a", 0, 0, 0], ["Cr", "1c", 0, 0, 0.5], ["Ti", "1h", 0.5, 0.5, 0.5], ["S", "2m", 0.3272, 0, 0.2854], ["S", "2n", 0.172, 0.5, 0.713]], "relaxed_in": "r²SCAN", "before_relaxation": {"source": "a calculated one from the Materials Project", "space_group": "P2/m", "cell": {"a": 5.935, "b": 3.488, "c": 6.542, "beta": 91.47}, "sites": [["Ag", "1a", 0, 0, 0], ["Cr", "1c", 0, 0, 0.5], ["Ti", "1h", 0.5, 0.5, 0.5], ["S", "2m", 0.3293, 0, 0.2861], ["S", "2n", 0.1674, 0.5, 0.7111]]}}, "values": {"formation_energy_eV_per_atom": -1.054, "energy_above_hull_meV_per_atom": 13, "cohesive_energy_eV_per_atom": 4.32, "band_gap_eV": 0.23, "gap_is_direct": true, "least_direct_gap_eV": 0.23, "density_g_per_cm3": 4.18, "volume_Å3_per_atom": 19.06, "magnetic_order": "antiferromagnetic", "kind_of_order_is_decided_in_this_method": true, "net_moment_μB_per_formula_unit": 0.0, "dimensions_of_bonding": 3, "is_polar": false, "nearest_neighbours_Å": {"Cr–S": 2.42, "Ti–S": 2.42, "Ag–S": 2.63}, "neighbours": {"Ag": "6 S (2 at 2.63 and 4 at 2.76 Å) [AgS₆ octahedron, angles 78 to 102°]", "Cr": "6 S (4 at 2.42 and 2 at 2.43 Å) [CrS₆ octahedron]", "Ti": "6 S (2 at 2.42 and 4 at 2.43 Å) [TiS₆ octahedron]", "S1": "1 Cr at 2.43 Å, 2 Ti at 2.43 Å and 1 Ag at 2.63 Å", "S2": "2 Cr at 2.42 Å, 1 Ti at 2.42 Å and 2 Ag at 2.76 Å"}, "shortest_distances_of_other_pairs_Å": {"Ag–Cr": 3.22, "Cr–Ti": 3.45, "Ag–Ag": 3.48, "Cr–Cr": 3.48, "Ti–Ti": 3.48}, "lowest_mixture_of_other_formulas": [{"formula": "AgCrS2", "space_group": "R-3m", "share_of_atoms": 0.571, "formation_energy_eV_per_atom": -0.744, "structure_is_by_analogy": true}, {"formula": "TiS2", "space_group": "P-3m1", "share_of_atoms": 0.429, "formation_energy_eV_per_atom": -1.498, "structure_is_from": "the Materials Project"}], "energy_above_that_mixture_meV_per_atom": 13}, "notes_on_the_results": {"notes": ["Through its 6 S, Ag shares faces with 2 Cr, edges with 2 Ag, and corners with 4 Cr and 8 Ti. Through its 6 S, Cr shares faces with 2 Ag, edges with 2 Cr and 4 Ti, and corners with 4 Ag. Through its 6 S, Ti shares edges with 4 Cr and 2 Ti, and corners with 8 Ag.", "Another structure of this formula, one from the Materials Project in space group I2_12_12_1, lies 9 meV per atom below the crystal. That structure has a formation energy of −1.063 eV per atom and 19.2 Å³ per atom, and is listed with 14 atoms in its primitive cell. On its own mesh of k-points, that structure's gap is 0.1 eV in r²SCAN (a full calculation may find another magnetic order, and a gap that differs by about 1 eV).", "The AgCrS₂ in the mixture lies 14 meV per atom below a measured form, which is in space group R3m (COD 1534298).", "Calculated moments can open a gap as narrow as this crystal's in one that is really a metal, as r²SCAN's do in TaSe₂, though a real gap may also be wider."]}, "run_times": {"relaxation_and_ground_state": ["The learned potential PET-OMat, first guess at the structure, which DFT may not use (7 atoms): 9 s on 4 vCPUs (AMD EPYC).", "r²SCAN single point, 14 runs: from 7 s (7 atoms, 144 k-points, light settings) to 24 s (7 atoms, 320 k-points, spin-polarised) on 4 vCPUs (AMD EPYC), summing to 3.6 min.", "r²SCAN single point, 8 runs (spin-polarised): from 7 s (14 atoms, 84 k-points, light settings) to 18 s (28 atoms, 48 k-points, light settings) on 16 vCPUs (AMD EPYC), summing to 93 s.", "r²SCAN relaxation, 2 runs (spin-polarised): 13 s (7 atoms, 144 k-points, 6 steps) and 22 s (14 atoms, 160 k-points, 4 steps) on 16 vCPUs (AMD EPYC).", "r²SCAN single point with band energies, 2 runs (14 atoms, 160 k-points, spin-polarised): 20 s (bands at 36 k-points) and 26 s (bands at 161 k-points) on 16 vCPUs (AMD EPYC).", "Together these used 61 vCPU-minutes."]}}